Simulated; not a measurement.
{"series": "ZrO2 with 2 X on cation sites and 2 anion vacancies, in a cell of 32 formula units, as a (001) film at 0% strain", "what_changes": "the element X", "about": "These values are gathered from the members' own records, and the series may have further members that aren't given here. A pair of members is compared in the methods that have both. The methods disagree on it if two put it in opposite orders, each by more than any stated margin, and it's otherwise too close to tell if one is within that margin. Signs are counted likewise. A percentage is null where the mean size is within the margin. Agreement between methods doesn't show that they're right.", "quantities": [{"quantity": "the monoclinic (P2₁/c) phase's energy over that of the polar phase in the film's named orientation, in meV per formula unit"}, {"quantity": "the tetragonal (P4₂/nmc) phase's energy over that of the polar phase in the film's named orientation, in meV per formula unit"}, {"quantity": "the best-oriented polar phase's energy over that of the polar phase in the film's named orientation, in meV per formula unit"}, {"quantity": "the polar phase's gap, in eV", "methods_and_checks": ["DFT, from structures that the learned potential PET-MAD proposed. Each semilocal functional has its own relaxations, and any other method is a single point on those of r²SCAN+rVV10. A film is a bulk cell, strained from its own composition's stress-free polar phase. The gap counts a defect's level. The nearest checks against measurements follow. The HSE06 gap, against a film of Hf0.5Zr0.5O2: 6% too high on 1 value (mark 10%). This met our marks."], "agreement": {"margin": 0.03, "all methods": {"on_each_pair's_order": {"agree": 5, "disagree": 0, "too_close_to_tell": 1}}, "r²SCAN against r²SCAN+rVV10": {"on_each_pair's_order": {"agree": 5, "disagree": 0, "too_close_to_tell": 1}, "mean_difference": 0.0075}, "PBEsol against r²SCAN+rVV10": {"on_each_pair's_order": {"agree": 5, "disagree": 0, "too_close_to_tell": 1}, "mean_difference": -0.51}, "HSE06 against r²SCAN+rVV10": {"on_each_pair's_order": {"agree": 6, "disagree": 0}, "mean_difference": 1.09, "mean_absolute_difference_as_percent_of_the_mean_size": 26.4}, "LDA against r²SCAN+rVV10": {"on_each_pair's_order": {"agree": 1, "disagree": 0}, "mean_difference": -0.505, "mean_absolute_difference_as_percent_of_the_mean_size": 12.5}}}, {"quantity": "the barrier to uniform reversal across the cation planes, in meV per formula unit"}, {"quantity": "the barrier on the lowest free path found, in meV per formula unit"}, {"quantity": "the polarisation that reverses across the cation planes, in μC/cm²", "methods_and_checks": ["DFT, from structures that the learned potential PET-MAD proposed. Each semilocal functional has its own relaxations, and any other method is a single point on those of r²SCAN+rVV10. A film is a bulk cell, strained from its own composition's stress-free polar phase. The nearest checks against measurements follow, for r²SCAN+rVV10. The polarisation by the tetragonal route, against spontaneous ones inferred from Y-doped HfO2 films: 12% off on 3 values (mark 20%). This met our marks. That polarisation, against √3 times the remanent one of (111) HfO2 films with Ce, Y or Zr: 2.1 times as large on 5 values (mark 20%); the changes are 46% off; 2 of 2 go the right way. This missed our marks. A remanent value counts only the part of a film that is polar and switches."]}]}